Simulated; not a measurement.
{"formula": "Sc4MgAgAl2", "space_group": "R-3m", "property": "electric field gradients and quadrupole couplings", "method": {"name": "r²SCAN", "program": "dft", "known_error": "In our tests on 74 crystals, 83 quadrupole couplings of various elements lay typically 10% from the measured ones, and within 25% four times in five, though small ones can be far off."}, "notes": ["The gradients are for atoms at rest. Vzz is the tensor's principal value of largest size. A coupling is the size of eQVzz/h, for the isotope's tabulated quadrupole moment Q (Stone, IAEA, INDC(NDS)-0833, 2021). A site's number counts its element's sites in the structure's order."], "caution": "Some of these results are doubtful; see the notes after them.", "structure": {"cell": {"a": 4.863, "c": 23.875}, "sites": [["Sc", "6c", 0, 0, 0.1283], ["Sc", "6c", 0, 0, 0.3788], ["Mg", "3a", 0, 0, 0], ["Ag", "3b", 0, 0, 0.5], ["Al", "6c", 0, 0, 0.2542]], "relaxed_in": "r²SCAN", "starting_structure": "a calculated one from the Alexandria database"}, "values": {"sites": {"Sc1": {"Vzz_1e21_V_per_m2": 0.53, "asymmetry": 0.0, "isotope": "45Sc", "quadrupole_coupling_size_MHz": 2.84, "highest_NQR_line_MHz": 0.609}, "Sc2": {"Vzz_1e21_V_per_m2": -0.79, "asymmetry": 0.0, "isotope": "45Sc", "quadrupole_coupling_size_MHz": 4.18, "highest_NQR_line_MHz": 0.896}, "Mg": {"Vzz_1e21_V_per_m2": -0.32, "asymmetry": 0.0, "isotope": "25Mg", "quadrupole_coupling_size_MHz": 1.56, "highest_NQR_line_MHz": 0.467}, "Ag": {"Vzz_1e21_V_per_m2": 2.14, "asymmetry": 0.0}, "Al": {"Vzz_1e21_V_per_m2": -0.01}}}, "ground_state": {"method": "r²SCAN", "program": "dft", "energy_above_hull_meV_per_atom": 6, "magnetic_order": "none"}, "notes_on_the_results": {"notes": ["By Löwdin's projections, Al's p orbital along the axis of Vzz holds 1.03 electrons, and the two across it 1.03 each on average. These counts move charge from anions to cations, so they compare only between sites with like neighbours, and to about 0.03 electron. In our tests an imbalance of under 0.2 electron followed the gradient poorly.", "At Sc1, Sc2, Mg and Ag, a coarser mesh of k-points may change the gradient by up to a quarter, or by 0.04 × 10²¹ V/m² where it is small.", "At Al the asymmetry comes out as 0.00, with Vzz along c (towards a neighbouring Sc), and 27Al's coupling and highest NQR line as 0.02 and 0.006 MHz. Only Vzz is given as a value, and it shows only that the gradient is near zero, since in a metal so small a one may be mostly the k-mesh's noise."]}, "run_times": {"this_property": ["r²SCAN single point with electric field gradients, 2 runs (8 atoms): 7 s (1,323 k-points) and 16 s (2,916 k-points) on 16 vCPUs.", "r²SCAN single point (8 atoms, 500 k-points): 13 s on 4 vCPUs (AMD EPYC).", "Together these used 7.0 vCPU-minutes."]}}